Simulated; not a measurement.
{"formula": "Pb2PaCl8", "space_group": "C2/m", "property": "band gap", "method": {"name": "HSE06, without phonons or spin–orbit coupling", "program": "dft", "known_error": "We have no test on such magnets, and in our tests on four magnetic dioxides of actinides HSE06 missed the measured gap by 0.3 eV on average."}, "notes": ["Spin–orbit coupling, which is left out, may narrow this gap.", "In our tests on 186 insulators with lead, it took 0.3 eV off the gap in the median, and up to 1.4.", "HSE06's band edges were sought on its k-mesh, at points where the ground state's bands lie at or near their edges, and where its own levels pointed to a narrower gap. So a place that symmetry doesn't fix is usually taken from those bands, and is only rough.", "HSE06 with spin–orbit coupling isn't set up here for magnets.", "Coordinates of k are in the reciprocal axes of the conventional cell.", "The remaining notes are on the crystal's structure and ground state.", "Few compounds of Pa have been made, so a missing competing phase is likelier than usual.", "A partly filled 5f shell has several states in r²SCAN, and a calculation can end in one that is up to 0.1 eV per atom above the lowest, with another gap and another ranking of the magnetic orders.", "r²SCAN puts the filled 5f levels of protactinium too high and the empty ones too low, so the real gap may be much wider than r²SCAN's, as it was by 1.5 to 2 eV in our tests of three dioxides.", "The ground state's two gaps alone don't show whether spin–orbit coupling has inverted the bands.", "r²SCAN+rVV10 can choose the wrong magnetic order, or give one to a crystal that really has none."], "caution": "The crystal's structure or ground state is in some doubt; see the notes after the results.", "values": {"band_gap_eV": 2.95, "gap_type": "direct", "valence_top_at": "near k = (0, 0.4, 0)", "conduction_bottom_at": "near k = (0, 0.4, 0)", "least_direct_gap_eV": 2.95, "band_gap_with_spin_orbit_eV": null}, "structure": {"cell": {"a": 13.495, "b": 6.53, "c": 7.684, "beta": 92.5}, "sites": [["Pb", "4i", 0.1406, 0, 0.5352], ["Pa", "2a", 0, 0, 0], ["Cl", "4i", 0.1879, 0, 0.9088], ["Cl", "4i", 0.3133, 0, 0.3982], ["Cl", "8j", 0.042, 0.2573, 0.2589]], "relaxed_in": "r²SCAN+rVV10", "starting_structure": "a calculated one from the Alexandria database"}, "ground_state": {"method": "r²SCAN+rVV10", "program": "dft", "energy_above_hull_meV_per_atom": 110, "band_gap_eV": 1.23, "band_gap_with_spin_orbit_eV": 0.81, "magnetic_order": "ferromagnetic", "kind_of_order_is_decided_in_this_method": false}, "notes_on_the_results": {"notes": ["Both edges belong to the majority spin.", "The valence bands are as high at the zone-boundary point k = (0.5, 0.5, 0), to within 0.01 eV.", "The remaining notes are on the crystal's structure and ground state.", "The ground state's moments on protactinium are the spins alone, without the orbital moments that spin–orbit coupling brings. The real moments on protactinium, and their order, may be quite different, or they may vanish.", "The magnetic order is undecided, since the lowest states are too close to rank with confidence."]}, "run_times": {"this_property": ["HSE06 single point with band energies, 2 runs (11 atoms, 30 k-points, bands at 4 k-points, spin-polarised): 3.6 to 4.7 min each on 16 vCPUs (Intel Xeon).", "PBEsol+U single point, 2 runs (11 atoms, 9 k-points, spin-polarised): 15 to 26 s each on 4 vCPUs (Intel Xeon).", "PBEsol+U search for the lowest filling of the orbitals (11 atoms, 9 k-points, spin-polarised, light settings): 15 s on 4 vCPUs (Intel Xeon).", "Together these used 2.3 vCPU-hours."]}}